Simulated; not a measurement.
{"formula": "TiFeCoIn", "space_group": "F-43m", "property": "magnetic moments under pressure", "method": {"name": "r²SCAN, from cells of slightly less and more volume with the shape and atoms relaxed, at 0 K", "program": "dft", "known_error": "In our tests of r²SCAN on three strongly magnetic metals, the net moment's fall with pressure was within 12% of the measured one in two of them, but three times too small in YFe₂, and in 29 crystals whose d ln m/d ln V was 1 or more, another meta-GGA found no magnetic order in half, and typically differed by a factor of two in the rest."}, "notes": ["The remaining notes are on the crystal's structure and ground state.", "r²SCAN puts the magnetic metals Cr, Fe and Co too low in energy beside many of their compounds, so one that has been made can seem unstable, most of all where that element is among its competing phases.", "r²SCAN can give a metal moments that are too large, or that the real one lacks, and can choose the wrong order."], "caution": "The crystal's structure or ground state is in some doubt; see the notes after the results.", "structure": {"cell": {"a": 6.125}, "sites": [["Ti", "4a", 0, 0, 0], ["Fe", "4c", 0.25, 0.25, 0.25], ["Co", "4d", 0.75, 0.75, 0.75], ["In", "4b", 0.5, 0.5, 0.5]], "relaxed_in": "r²SCAN", "starting_structure": "a calculated one from the Open Quantum Materials Database"}, "values": {"log_moment_slope_with_log_volume": 1.51, "hydrostatic_bulk_modulus_GPa": 132}, "ground_state": {"method": "r²SCAN", "program": "dft", "energy_above_hull_meV_per_atom": 152, "magnetic_order": "antiferromagnetic"}, "notes_on_the_results": {"notes": ["With 2% less and more volume (steps of 0.02 in ln V), and the shape and atoms relaxed, in the same magnetic order, the pressure changes by +2.75 and −2.51 GPa, which is a bulk modulus of 132 GPa.", "The integral of the spin density's size, which is 1.10 μB per atom, changes by −3.09% when squeezed and by +2.95% when stretched, so d ln m/d ln V is 1.51.", "The remaining notes are on the crystal's structure and ground state.", "In its magnetic order, a distortion strains the crystal by up to 1.9%, which is averaged out in the structure that is given."]}, "run_times": {"this_property": ["r²SCAN relaxation in a fixed cell, 5 runs (8 atoms, 768 k-points, spin-polarised, 1 step): 18 to 22 s each on 16 vCPUs (AMD EPYC), summing to 98 s."]}}